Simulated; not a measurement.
{"film": "amorphous GeS₂", "guest": "Sb", "charge": "0", "method": "Plane-wave PAW DFT in our DFT code, at Γ, in fixed periodic cells with one added atom of the guest. Many starts were proposed by a learned potential, and r²SCAN found every structure here, with a cutoff of 330 eV, coarse grids and a held total spin. Energies are single points at those structures, with a free spin and the program's search for lower electronic states, in r²SCAN, r²SCAN+rVV10 and PBEsol at 570 eV, and in HSE06 and DD-PBE0 at 510 eV. (The cutoffs are smooth, and the program's warnings quote their upper ends, 10% higher.) Another method may prefer another site, spin or path than r²SCAN's. DD-PBE0 is PBE0 with 1/ε∞ of exact exchange, here 0.23. A full shell with a wide gap was tested for a magnetic state only in r²SCAN. There is no spin–orbit coupling, and no thermal or zero-point term. A cell's highest filled and lowest empty Kohn–Sham levels are given where they lie at the guest, shifted for its images, which can put them outside the gap.", "cells": "The film is modelled by 6 periodic cells, with no surface, which were chosen from 10 for a low energy and a wide gap. First a learned NEP potential quenched them from the melt at a median rate of about 0.5 K/ps under 0.3 GPa, and the learned PET-MAD-S 1.6 annealed those. r²SCAN, in an earlier build of our DFT code, then aged each by keeping whichever of over 100 local disturbances lowered it, and r²SCAN+rVV10 relaxed it to zero stress. This record uses 2 of them. ", "check_against_measurements": "This film and charge haven't been checked. In the method's main check, which it missed, singly charged ions' barriers in SiO₂ and As₂Se₃ were about a quarter too low. Six looser comparisons were from 56% too low to 31% too high, and four disputed or doubtful measurements were missed by factors of 2 to 9.", "known_errors": "Cells' barriers scatter by a median 21% of their mean. A missed chain leaves a barrier too high, and a missed site too low. Searched twice as hard from another seed, 11 barriers under 2.8 eV moved by a mean of 7% (37% at worst). Higher ones are usually too high: 11 moved by a mean of 12% (39% at worst), mostly downwards. The RPA, at r²SCAN's structures, differed from 113 full shells' barriers by a mean of 4%, and VASP's r²SCAN from 14 barriers by 1%. In cells four times as large, 9 barriers at charge +1 moved by a mean of 1.4%, and 3 other saddles weren't found again. Real films have rarer and deeper traps, and other defects, than a few small cells do.", "film_alone": {"atoms_in_a_cell": {"Ge": 34, "S": 68}, "density_g_per_cm3": 2.77, "r²SCAN_permittivity_at_Γ_as_a_median_of_three_cells": {"static": 6.29, "optical": 4.33}, "flaws_summed_over_these_cells": {"Ge with 2 bonds": 3, "Ge with 3 bonds": 2}}, "definitions": "A cell's barrier is the highest top on the lowest chain of hops found that takes the guest from its lowest site to a site at least 10 Å away, and counts from the lowest site. The search, in r²SCAN, pulled the guest from the low sites in many directions, ran elastic bands between some of them, converged the saddles that mattered, and relaxed to both sides of each. The other methods were run only at the first site and r²SCAN's one or two highest tops, so they can miss their own highest. It's that atom's own barrier, with no field and no other defect. The charge is the whole cell's, and the barrier has no correction for its images. The film's strain energy is that of its atoms as they stand, with the guest taken away, over the untouched film. Its lasting change compares the last site with the first, each emptied and relaxed. Two of the film's atoms count as bonded up to 0.33 Å over their covalent radii's sum, unless both are Si, Ge, B or P and they share two or more N, O or C neighbours. A bond is listed as broken or made only if their distance also changes by over 0.5 Å, and a metal's contacts with metals, Si or Ge aren't listed.", "this_charge's_mean_energy_over_the_stablest_at_mid-gap_eV": {"r²SCAN": 0.27, "HSE06": 0.22}, "mean_barrier_eV": {"r²SCAN": 1.94, "r²SCAN+rVV10": 1.95, "PBEsol": 1.89, "HSE06": 2.07, "DD-PBE0": 2.09}, "methods_spread_percent_of_r²SCAN's": 10, "methods_agree_on_the_cells'_order": true, "rates": {"about": "log₁₀ of the rate a second of such a move, from each method's mean barrier, with an assumed prefactor of 10¹³ a second, no field, and the film and the charge unchanged. An error of 0.2 eV is 1.5 powers of ten at 400 °C.", "100 °C": {"r²SCAN": -13.2, "r²SCAN+rVV10": -13.3, "PBEsol": -12.5, "HSE06": -15.0, "DD-PBE0": -15.2, "r²SCAN's_slowest_and_fastest_cells": [-15.6, -10.7]}, "400 °C": {"r²SCAN": -1.5, "r²SCAN+rVV10": -1.6, "PBEsol": -1.2, "HSE06": -2.5, "DD-PBE0": -2.6, "r²SCAN's_slowest_and_fastest_cells": [-2.9, -0.1]}}, "by_cell": {"cell 1": {"search": "14 paths that a learned potential proposed, 217 pulls (40 of them drawing together atoms of the film that had lost a bond) and 16 bands met 165 sites and 53 converged saddles, in 13,551 force calls, of which the last 3,761 gained little or nothing.", "barrier_eV": {"r²SCAN": 1.75, "r²SCAN+rVV10": 1.79, "PBEsol": 1.78, "HSE06": 1.86, "DD-PBE0": 1.88}, "r²SCAN": {"lowest_site": {"film's_bonds_changed": {"broken": {"Ge–S": 1}}, "neighbours_Å": "S 2.57, Ge 2.64, S 2.97", "guest's_Bader_charge_e": 0.66, "cell's_moment_μB": 1.0, "guest's_Hirshfeld_moment_μB": 0.65, "highest_filled_level": {"share_on_the_guest": 0.51}, "lowest_empty_level": {"share_on_the_guest": 0.46}, "film's_strain_energy_eV": 1.29, "atoms_within_3.6_Å_of_the_guest_xyz": "S 2.04 -0.99 -1.22; Ge -0.20 -2.54 0.69; S -1.71 0.42 2.40; S 2.10 2.05 1.37; S -1.04 -1.32 -3.05; Ge 0.80 -2.43 -2.42"}, "highest_top": {"distance_from_the_lowest_site_Å": 6.7, "film's_bonds_changed_since_then": {"made": {"Ge–S": 1}}, "neighbours_Å": "S 2.54, Ge 2.96", "guest's_Bader_charge_e": 0.29, "cell's_moment_μB": 1.0, "guest's_Hirshfeld_moment_μB": 0.91, "highest_filled_level": {"share_on_the_guest": 0.45}, "film's_strain_energy_eV": 0.37, "atoms_within_3.6_Å_of_the_guest_xyz": "S 1.14 -2.23 -0.40; Ge -0.61 2.50 1.48"}, "hops": [{"top_eV": 1.12, "neighbours_at_the_top_Å": "S 2.43, S 2.86, Ge 2.86, S 2.96", "next_site_eV": 0.49, "neighbours_there_Å": "S 2.46, S 2.47, Ge 2.84", "guest_moves_Å": 3.1, "film's_largest_move_Å": 1.9, "lesser_sites_passed": 1}, {"top_eV": 1.41, "neighbours_at_the_top_Å": "S 2.44, S 2.55, Ge 2.74, S 2.88", "next_site_eV": 0.61, "neighbours_there_Å": "S 2.48, S 2.48, Ge 2.90", "guest_moves_Å": 4.1, "film's_largest_move_Å": 1.4, "lesser_sites_passed": 2}, {"top_eV": 1.37, "neighbours_at_the_top_Å": "S 2.35, Ge 2.72", "next_site_eV": 1.05, "neighbours_there_Å": "S 2.43, Ge 2.73", "guest_moves_Å": 1.7, "film's_largest_move_Å": 1.3, "lesser_sites_passed": 1}, {"top_eV": 1.65, "neighbours_at_the_top_Å": "S 2.49, Ge 2.73", "next_site_eV": 1.14, "neighbours_there_Å": "S 2.51, Ge 2.75", "guest_moves_Å": 2.1, "film's_largest_move_Å": 0.9, "lesser_sites_passed": 2}, {"top_eV": 1.75, "neighbours_at_the_top_Å": "S 2.54, Ge 2.96", "next_site_eV": 0.25, "neighbours_there_Å": "S 2.43, Ge 2.64", "guest_moves_Å": 4.2, "film's_largest_move_Å": 1.5, "lesser_sites_passed": 4}, {"top_eV": 1.66, "neighbours_at_the_top_Å": "S 2.52, Ge 2.56", "next_site_eV": 1.07, "neighbours_there_Å": "S 2.46, Ge 2.63", "guest_moves_Å": 3.3, "film's_largest_move_Å": 1.9}], "film's_bonds_changed_at_the_end": {"broken": {"Ge–S": 1}, "made": {"Ge–S": 1}}, "lasting_change_in_the_film_eV": 0.0}}, "cell 2": {"search": "7 paths that a learned potential proposed, 226 pulls (59 of them drawing together atoms of the film that had lost a bond) and 14 bands met 181 sites and 40 converged saddles, in 13,223 force calls, of which the last 3,965 gained little or nothing.", "barrier_eV": {"r²SCAN": 2.12, "r²SCAN+rVV10": 2.11, "PBEsol": 1.99, "HSE06": 2.28, "DD-PBE0": 2.29}, "r²SCAN": {"lowest_site": {"film's_bonds_changed": {"broken": {"Ge–S": 3, "S–S": 1}, "made": {"Ge–S": 3}}, "neighbours_Å": "S 2.42, S 2.50, Ge 2.63", "guest's_Bader_charge_e": 0.99, "cell's_moment_μB": 1.0, "film's_strain_energy_eV": 2.92, "atoms_within_3.6_Å_of_the_guest_xyz": "S 0.45 -2.35 0.38; S -2.25 0.21 1.06; Ge 0.87 0.79 2.36; S -1.45 2.15 -1.81; S 0.42 -0.39 -3.32; Ge -2.98 -1.79 0.54; S -2.10 -2.46 -1.43"}, "highest_top": {"distance_from_the_lowest_site_Å": 3.1, "film's_bonds_changed_since_then": {"broken": {"Ge–S": 2}, "made": {"Ge–S": 2}}, "neighbours_Å": "S 2.44, S 2.47, S 2.97", "guest's_Bader_charge_e": 0.99, "cell's_moment_μB": 1.0, "guest's_Hirshfeld_moment_μB": 0.52, "highest_filled_level": {"share_on_the_guest": 0.41}, "film's_strain_energy_eV": 3.28, "atoms_within_3.6_Å_of_the_guest_xyz": "S -0.68 1.35 1.92; S 0.86 -1.99 1.19; S 0.95 -1.86 -2.12; S -2.67 -2.29 0.11; Ge 0.79 -3.41 -0.53"}, "hops": [{"top_eV": 1.54, "neighbours_at_the_top_Å": "S 2.40, Ge 2.65, S 2.80", "next_site_eV": 0.62, "neighbours_there_Å": "S 2.51, S 2.58, S 2.65, Ge 2.69", "guest_moves_Å": 1.8, "film's_largest_move_Å": 1.5, "lesser_sites_passed": 1}, {"top_eV": 2.12, "neighbours_at_the_top_Å": "S 2.44, S 2.47, S 2.97", "next_site_eV": 0.44, "neighbours_there_Å": "S 2.44, S 2.46", "guest_moves_Å": 3.3, "film's_largest_move_Å": 1.2, "lesser_sites_passed": 1}, {"top_eV": 2.1, "top_is": "a site with next to no barrier beside it", "neighbours_at_the_top_Å": "S 2.35, S 2.94", "next_site_eV": 0.69, "neighbours_there_Å": "S 2.47, S 2.47", "guest_moves_Å": 3.4, "film's_largest_move_Å": 1.7, "lesser_sites_passed": 3}, {"top_eV": 1.15, "neighbours_at_the_top_Å": "S 2.43, S 2.44", "next_site_eV": 0.35, "neighbours_there_Å": "S 2.45, S 2.48, S 2.53", "guest_moves_Å": 0.5, "film's_largest_move_Å": 2.0}, {"top_eV": 1.84, "neighbours_at_the_top_Å": "S 2.41, S 2.60, Ge 2.88", "next_site_eV": 1.27, "neighbours_there_Å": "S 2.42, S 2.66, Ge 2.70", "guest_moves_Å": 2.5, "film's_largest_move_Å": 1.4, "lesser_sites_passed": 2}, {"top_eV": 1.56, "neighbours_at_the_top_Å": "S 2.36, Ge 2.71", "next_site_eV": 0.9, "neighbours_there_Å": "S 2.43, S 2.48, Ge 2.62", "guest_moves_Å": 2.9, "film's_largest_move_Å": 1.8, "lesser_sites_passed": 2}], "film's_bonds_changed_at_the_end": {"broken": {"Ge–S": 2}, "made": {"Ge–S": 2}}, "lasting_change_in_the_film_eV": -0.08}}}, "doubts": ["Some of these results are doubtful; see the notes after them."], "notes_on_the_results": {"doubts": ["At the lowest site in cell 2, in r²SCAN, r²SCAN+rVV10 and PBEsol, a hole lies in the film, or in a new bond between its anions.", "At the lowest site in cell 2, in HSE06 and DD-PBE0, much of the spin lies in the film, away from the guest.", "At the highest top in cell 2, in PBEsol, a hole lies in the film, or in a new bond between its anions.", "At the highest top in cell 2, in r²SCAN, r²SCAN+rVV10, HSE06 and DD-PBE0, much of the spin lies in the film, away from the guest.", "At the lowest site in cell 2, the guest binds to or undoes a flaw of the cell's own (Ge with 3 bonds), which may hold some of the charge, and may be rarer in a real film.", "In cell 2 the guest leaves the film damaged, so a lower way probably exists, which may be a collective one."]}, "run_times": ["further relaxations at one charge, in r²SCAN at the searches' cutoff, in our DFT code, 2 runs (103 atoms): 195 to 215 s each on one H100.", "a stretch of the search for hops, in r²SCAN at the searches' cutoff, in our DFT code, 5 runs (103 atoms): 840 to 1,995 s each on one H100.", "searches for saddles and their ends with a learned potential, and not DFT, 4 runs (103 atoms): 492 to 649 s each on one shared H100.", "saddles from proposed paths, in r²SCAN at the searches' cutoff, in our DFT code, 2 runs (103 atoms): 348 to 632 s each on one H100.", "bands that could complete a lower chain, in r²SCAN at the searches' cutoff, in our DFT code, 3 runs (103 atoms): 36 to 147 s each on one H100.", "single points in r²SCAN, with the search for lower states, in our DFT code, 7 runs (102 to 103 atoms): 295 to 2,524 s each on 8 vCPUs (AMD EPYC 9755).", "single points in r²SCAN, then r²SCAN+rVV10, then PBEsol, with the search for lower states, in our DFT code, 6 runs (103 atoms): 449 to 1,500 s each on 8 vCPUs (AMD EPYC 9755).", "single points in HSE06, then DD-PBE0, with the search for lower states, in our DFT code, 6 runs (103 atoms): 28 to 62 s each on one H100.", "relaxations of the film with the guest taken out, in r²SCAN at the searches' cutoff, in our DFT code, 2 runs (102 atoms): 733 to 754 s each on 4 vCPUs (AMD EPYC 9755)."]}